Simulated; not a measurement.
{"formula": "LaAgGaAl2", "space_group": "Imm2", "property": "optical response and colour of a metal", "method": {"name": "r²SCAN", "program": "dft", "known_error": "In our tests on 21 metals, its reflectance near 633 nm missed the measured one by 4 percentage points in the median, but by 19 to 28 in copper, TiN and AuAl₂, and in an earlier test by 38 in VN."}, "notes": ["The spectrum is that of independent particles, without local fields or spin–orbit coupling. The free electrons' damping isn't calculated, but taken as 0.1 eV. The transitions between bands are smeared by 0.1 eV, and their lifetimes, which would smooth peaks and dips, are left out.", "A reflectance is a flat surface's at normal incidence, and the colour is that of its mirror reflection in daylight. They and ε are means over polarisations. The film is free-standing and has that mean ε, and the sunlight is AM1.5G. The sphere is far smaller than the wavelength, and a value for a range is a mean over photon energy.", "r²SCAN puts the filled d bands of Ag too high, so any transitions from them begin too low, in a true metal by some tenths of an eV. r²SCAN misplaces the f levels of La, so the transitions from or to them are unreliable.", "The lowest plasmon is taken as the first energy at which ε₁ rises through zero with an ε₂ under 2, or under 5 if that zero is sharp. The strongest peak of energy loss can lie far higher. Over 8 eV ε₁ often grazes zero, so the plasmon can be many eV wide, and another zero could have counted. Its energy hasn't been tested against measurement."], "values": {"unscreened_plasma_energy_of_free_electrons_eV": 4.03, "least_unscreened_plasma_energy_over_polarisations_eV": 3.33, "polarisation_of_plasmon_and_onset": "along a", "lowest_plasmon_eV": 13.23, "interband_onset_eV": null, "reflectance_percent": {"450 nm": 57, "550 nm": 55, "633 nm": 54, "650 nm": 54}, "permittivity_at_633_nm": {"ε1": 2.6, "ε2": 23}, "interband_ε2": {"0.5 eV": 32, "0.75 eV": 25, "1 eV": 27, "1.25 eV": 28, "1.5 eV": 28, "2 eV": 23, "3 eV": 16, "5 eV": 7.7}, "colour_CIELAB": {"L*": 79, "a*": 0, "b*": -1, "C*": 1}, "sunlight_absorbed_by_an_opaque_piece_percent": 43, "daylight_through_a_10_nm_film_percent": 20, "width_of_hyperbolic_range_eV": 0.0, "absorption_of_a_small_sphere_in_water_um2_per_um3": {"400 to 700 nm": 13, "700 to 1350 nm": 4.7}, "mean_interband_ε2_from_800_to_2500_nm": 27}, "structure": {"cell": {"a": 4.289, "b": 4.36, "c": 11.103}, "sites": [["La", "2a", 0, 0, 0], ["Ag", "2b", 0, 0.5, 0.2498], ["Ga", "2a", 0, 0, 0.3888], ["Al", "2a", 0, 0, 0.616], ["Al", "2b", 0, 0.5, 0.7537]], "relaxed_in": "r²SCAN", "starting_structure": "a calculated one from the Alexandria database"}, "ground_state": {"method": "r²SCAN", "program": "dft", "energy_above_hull_meV_per_atom": 4, "magnetic_order": "none"}, "notes_on_the_results": {"notes": ["The free electrons' plasma energy is 4.03 eV (4.5 along a, 4.2 along b and 3.3 along c). The plasmon is given for light polarised along a, where the crystal conducts best. That polarisation's ε₁ first rises through zero at 0.74 eV, but with an ε₂ of 30 that is too damped to count as a plasmon. The lowest zero that is sharp, or has little loss, is the plasmon at 13.23 eV.", "For light polarised along a, the ε₂ of the transitions between bands is already over 1 at 0.3 eV, the lowest energy that is looked at, so no onset is given. A clear window, in which it stays under 1 just above the plasmon, is looked for only where the plasmon lies under 5 eV.", "At 633 nm, by axis, ε is 5.4 + 23i along a, 2.8 + 22i along b and −0.31 + 24i along c. Depending on the polarisation, it reflects 53% along a, 54% along b and 57% along c, a contrast of 5 points by the unrounded values.", "The absorption of a small sphere of it in water has no strong, clear peak between 0.5 and 5 eV, but rises to 68 μm² per μm³ by 5 eV. The sphere's plasmon needs ε₁ near −3.5 and a small ε₂.", "From 1.94 eV to 2.63 eV, ε₁ is negative for one polarisation and positive for another, and that is the widest of several such stretches. But to count as hyperbolic it has to be larger in size than ε₂ in both, and no such range is 0.05 eV wide. Within that stretch it comes nearest at 2.22 eV, where ε is 1.8 + 25i along a, 1.5 + 22i along b and −1.5 + 21i along c."]}, "run_times": {"this_property": ["r²SCAN single point with independent-particle optics (5 atoms, 576 k-points, 68 bands, k·p interpolation between the k-points): 67 s on 4 vCPUs (AMD EPYC)."]}}